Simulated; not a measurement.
{"title": "On GaF₃(01-12) with one added GaF₃ unit, one Ga atom takes 1 acac in exchange for the surface's halide", "sort": "ligand exchange", "process": "A model of a step in thermal atomic layer etching. Materials and reagents are varied systematically, so this pair needn't be a known or workable etch.", "surface": "GaF₃(01-12) with one added GaF₃ unit. The reacting atom is the added Ga. It starts with 6 F as neighbours, of which 1 F is terminal.", "notation": "Each energy is that of its equation's right side less the left, so it's negative where energy is released. What isn't in square brackets is a gas. acac is acetylacetonate.", "series": [{"series": "On fluorides and fluorinated surfaces, a metal atom takes 1 acac in exchange for the surface's halide", "what_changes": "the surface", "here": "GaF₃(01-12) with one added GaF₃ unit"}, {"series": "On surfaces of GaF₃, a metal atom takes 1 acac in exchange for the surface's halide", "what_changes": "the face or the site", "here": "GaF₃(01-12) with one added GaF₃ unit"}, {"series": "On GaF₃(01-12) with one added GaF₃ unit, one Ga atom takes 1 of an anionic ligand in exchange for the surface's halide", "what_changes": "the ligand", "here": "acac"}, {"series": "On GaF₃(01-12) with one added GaF₃ unit, one Ga atom takes one acac after another", "what_changes": "their number", "here": 1}], "method": {"slab": "The slab was cut from the crystal, at r²SCAN+rVV10's lattice, as a stoichiometric and nonpolar one whose ending the learned potential PET-MAD chose. Both its sides were relaxed in r²SCAN+rVV10 before its lowest atoms were held. One formula unit was then put on top, in the lowest place that the potential found, as a model of a rough surface. For this record DFT relaxed all but the 56 held atoms of the slab's 196 (Ga₄₉F₁₄₇), in a periodic cell of 14.21 by 14.21 Å at 86° (2.01 nm²) that is 32.5 Å high.", "dft": "Plane-wave PAW DFT in our DFT code, with a cutoff of 570 eV (around which the plane waves fade out), the Γ point alone, Gaussian smearing of 0.02 eV and a dipole correction. Each gas is one molecule in a box, at the same cutoff. Structures were converged on r²SCAN+rVV10's own forces, to 0.03 eV/Å unless a doubt says otherwise, by our optimiser, in which a learned potential only chooses the next point. Each energy is then a single point with a search for lower electronic states, magnetic ones included. The values in HSE06-D3(BJ), rev-vdW-DF2, RPBE and ωB97M-V are such single points on r²SCAN+rVV10's structures, and not those methods' own minima or saddles. RPBE has no dispersion term, so can put a state that dispersion binds, as it does a large adsorbed molecule, far too high.", "search": "Each changed surface was searched with the potential PET-MAD-S 1.6, learned from r²SCAN without spin, with D3(BJ) added, in 192 to 480 relaxations from random starts, short hot dynamics, ligands placed anew and hops of anions. Only forms in which every ligand is whole and bonded to the reacting atom, and no other metal atom has moved by over 1.6 Å, were counted. Those counts include a deeper search, from new starts and with more moves of anions, for the surface without its Ga atom and 3 F. The vacancy was also searched without the limit on moves, which gained 0.1 eV at most. Molecules' shapes and spins were searched with the learned potential OrbMol-v2. DFT relaxed the lowest one or few of each, and its own lowest is given. A lower form may exist.", "crystal": "The bulk crystal is GaF₃ in the space group R-3c, relaxed in r²SCAN+rVV10, with a 5×5×5 mesh of k-points."}, "known_errors": ["This sort missed our check against the temperatures at which chlorosilanes and TiCl₄ begin to etch fluoride powders, which tests only an order. Over 17 cases, the energy of an atom's whole removal from one flat face in r²SCAN+rVV10 put 28 of 38 like pairs (74%) in the measured order, where the mark was 75% and chance gives 50%. Those cases rest on seven slabs, and no other ligand or sort of surface was tested.", "A search with twice the effort and another seed led DFT to a form of one of the changed surfaces over 0.1 eV lower in 11 of 46 repeated cases (by up to 1.33 eV). Those repeats were made without any deeper search. On halides, slabs with 1.5 to 2.1 times the atoms changed 12 cases' energies by 0.076 eV on average (2.1% of their mean size), and by at most 0.22. VASP, on the same structures and where it found the same total moments, changed 26 cases' energies by 0.035 eV on average (1.3% of their mean size), and by at most 0.18. A finer k-mesh changed 24 cases' energies by 0.007 eV on average (0.2% of their mean size), and by at most 0.08.", "With two or more ligands on the atom, one search alone can miss a far lower form. ", "Molecules and crystals passed our check of the changes between like cases, against measured or tabulated enthalpies, which include the vibrations that these energies lack. r²SCAN+rVV10's mean errors, with their shares of the enthalpies' mean size, were 0.17 eV (5%) for 19 sublimations of halides, 0.10 eV (9%) for 13 gaseous dimers and adducts, 0.31 eV (33%) for 9 gas reactions that each exchange two to four F for Cl (half of it from InF₃ alone) and 0.33 eV (35%) for 4 reactions that form gaseous acetylacetonates. In the first two groups its values mostly lie above the enthalpies. On r²SCAN+rVV10's structures the four shares were 4, 8, 50 and 52% in HSE06-D3(BJ); 11, 10, 39 and 46% in rev-vdW-DF2; 43, 42, 41 and 53% in RPBE; 4, 5, 35 and 24% in ωB97M-V.", "Energies are electronic ones, extrapolated to no smearing, with no zero-point, thermal or entropy terms and no spin–orbit coupling. They hold for this slab and coverage, and the slab's size wasn't varied for this case.", "These are differences between minima. No barrier was calculated, nor any decomposition of the ligands, and each gas is the one written molecule, though some would condense or form larger ones."], "values": [{"quantity": "energy to take up the last ligand from its acid", "definition": "[the starting surface] + Hacac → [the surface with 1 acac on its Ga atom and 1 F fewer] + HF", "eV": {"r²SCAN+rVV10": -0.9, "HSE06-D3(BJ)": -0.75, "rev-vdW-DF2": -0.68, "ωB97M-V": -0.98}}, {"quantity": "energy for the atom to leave with its ligands", "definition": "[the surface with 1 acac on its Ga atom and 1 F fewer] → [the surface without its Ga atom and 3 F] + GaF₂(acac)", "eV": {"r²SCAN+rVV10": 2.81, "HSE06-D3(BJ)": 2.17, "rev-vdW-DF2": 1.93, "RPBE": -0.25, "ωB97M-V": 2.67}, "agreement": "The 4 methods with dispersion agree on the sign, and span 0.88 eV, or 31% of r²SCAN+rVV10's value. RPBE, without dispersion, has the opposite sign to r²SCAN+rVV10."}, {"quantity": "energy for the atom to leave as its plain halide", "definition": "[the starting surface] → [the surface without its Ga atom and 3 F] + GaF₃", "eV": {"r²SCAN+rVV10": 3.0, "HSE06-D3(BJ)": 2.49, "rev-vdW-DF2": 2.16, "RPBE": 0.95, "ωB97M-V": 2.8}, "agreement": "The 4 methods with dispersion agree on the sign, and span 0.84 eV, or 28% of r²SCAN+rVV10's value. RPBE, without dispersion, has the same sign as r²SCAN+rVV10."}, {"quantity": "energy of the whole removal from this site", "definition": "[the starting surface] + Hacac → [the surface without its Ga atom and 3 F] + GaF₂(acac) + HF", "eV": {"r²SCAN+rVV10": 1.91, "HSE06-D3(BJ)": 1.42, "rev-vdW-DF2": 1.25, "RPBE": 0.22, "ωB97M-V": 1.69}, "agreement": "The 4 methods with dispersion agree on the sign, and span 0.66 eV, or 35% of r²SCAN+rVV10's value. RPBE, without dispersion, has the same sign as r²SCAN+rVV10."}, {"quantity": "energy of the whole removal from the bulk crystal", "definition": "[one Ga atom's share of the bulk crystal] + Hacac → GaF₂(acac) + HF", "eV": {"r²SCAN+rVV10": 1.83, "HSE06-D3(BJ)": 1.46, "rev-vdW-DF2": 1.3, "RPBE": 0.41, "ωB97M-V": 1.64}, "agreement": "The 4 methods with dispersion agree on the sign, and span 0.53 eV, or 29% of r²SCAN+rVV10's value. RPBE, without dispersion, has the same sign as r²SCAN+rVV10."}, {"quantity": "energy to take up the last ligand from another reagent", "definition": "[the starting surface] + Sn(acac)₂ → [the surface with 1 acac on its Ga atom and 1 F fewer] + SnF(acac)", "eV": {"r²SCAN+rVV10": -1.13, "HSE06-D3(BJ)": -0.98, "rev-vdW-DF2": -0.95, "RPBE": -0.1, "ωB97M-V": -1.13}, "agreement": "The 4 methods with dispersion agree on the sign, and span 0.18 eV, or 16% of r²SCAN+rVV10's value. RPBE, without dispersion, has the same sign as r²SCAN+rVV10."}, {"quantity": "energy of the whole removal from this site by that reagent", "definition": "[the starting surface] + Sn(acac)₂ → [the surface without its Ga atom and 3 F] + GaF₂(acac) + SnF(acac)", "eV": {"r²SCAN+rVV10": 1.68, "HSE06-D3(BJ)": 1.19, "rev-vdW-DF2": 0.98, "RPBE": -0.35, "ωB97M-V": 1.54}, "agreement": "The 4 methods with dispersion agree on the sign, and span 0.70 eV, or 42% of r²SCAN+rVV10's value. RPBE, without dispersion, has the opposite sign to r²SCAN+rVV10."}], "states": {"about": "All of these are r²SCAN+rVV10's, unless a key names another method. An atom's number is its place in the cell, and a bonded neighbour is any atom within about 1.3 times the sum of the covalent radii. A slab's gap and edges are those of the whole thin slab at its k-points, surface states and underside included, so they aren't the material's own. Where a molecule has no bound empty level, its LUMO is a state of its box. The dipole is the whole cell's, and is positive where its positive end is on top. Numbers differ from state to state. Positions are those of the reacting atom, its ligands and their bonded neighbours, or of the atoms around a vacancy, with the vacuum along +z.", "each": [{"state": "the starting surface", "formula": "Ga₄₉F₁₄₇", "bonded_neighbours_Å": {"Ga193": "F195 1.72, F194 1.91, F196 1.93, F177 1.97, F184 1.98, F172 2.29"}, "bonds_that_tie_it_to_the_surface_Å": {"Ga193": [1.91, 1.93, 1.97, 1.98, 2.29]}, "bader_charges_e": {"Ga193": 2.18}, "gap_eV": {"r²SCAN+rVV10": 4.47, "HSE06-D3(BJ)": 6.02}, "band_edges_from_the_vacuum_eV": {"r²SCAN+rVV10": {"highest_filled": -10.18, "lowest_empty": -5.71}, "HSE06-D3(BJ)": {"highest_filled": -11.37, "lowest_empty": -5.35}}, "dipole_e_Å": 0.08, "positions_Å": "F172 0.56 9.53 14.96; F177 -1.67 8.30 16.71; F184 1.10 10.98 16.79; Ga193 -0.15 9.48 17.13; F194 -1.40 10.79 16.54; F195 -0.20 9.50 18.85; F196 1.08 8.05 16.71"}, {"state": "the surface with 1 acac on its Ga atom and 1 F fewer", "formula": "Ga₄₉C₅H₇O₂F₁₄₆", "other_starts_relaxed_by_dft_lie_higher_by_eV": [0.14, 0.37, 0.4], "bonded_neighbours_Å": {"Ga192": "F194 1.74, F193 1.90, F195 1.95, F176 1.98, F171 2.08, O196 2.09"}, "bonds_that_tie_it_to_the_surface_Å": {"Ga192": [1.9, 1.95, 1.98, 2.08]}, "ligands'_bonds_to_metal_atoms_Å": ["acac: O196–Ga48 1.97, O196–Ga192 2.09, O202–Ga47 1.92"], "rise_from_its_starting_place_Å": -0.09, "bader_charges_e": {"Ga192": 2.16, "O196": -1.24, "O202": -1.26, "sum over the ligands": -0.52}, "gap_eV": {"r²SCAN+rVV10": 3.1, "HSE06-D3(BJ)": 4.0}, "band_edges_from_the_vacuum_eV": {"r²SCAN+rVV10": {"highest_filled": -7.74, "lowest_empty": -4.64}, "HSE06-D3(BJ)": {"highest_filled": -8.27, "lowest_empty": -4.27}}, "dipole_e_Å": 1.28, "positions_Å": "Ga47 1.69 14.76 14.85; Ga48 1.48 11.37 14.96; F171 0.58 9.57 15.08; F176 -1.69 8.34 16.68; Ga192 -0.12 9.48 17.04; F193 -1.35 10.84 16.53; F194 -0.31 9.46 18.76; F195 1.09 7.98 16.72; O196 1.28 11.03 16.89; C197 2.14 11.26 17.91; C198 2.60 10.06 18.64; C199 2.57 12.51 18.30; C200 2.36 13.75 17.65; C201 2.54 15.03 18.38; O202 1.99 13.72 16.44; H203 1.75 9.54 19.10; H204 3.31 10.32 19.42; H205 3.08 9.38 17.93; H206 3.14 12.54 19.22; H207 3.40 14.99 19.03; H208 1.65 15.17 19.01; H209 2.63 15.87 17.70"}, {"state": "Hacac", "formula": "C₅H₈O₂", "bonded_neighbours_Å": {"H1": "O8 1.03"}, "bader_charges_e": {"H1": 0.65, "O8": -1.2}}, {"state": "HF", "formula": "HF", "bonded_neighbours_Å": {"H1": "F2 0.92"}, "bader_charges_e": {"H1": 0.72, "F2": -0.72}}, {"state": "the surface without its Ga atom and 3 F", "formula": "Ga₄₈F₁₄₄", "other_starts_relaxed_by_dft_lie_higher_by_eV": [0.28, 0.46], "bonded_neighbours_Å": {"F172": "Ga44 1.84, Ga48 1.94", "F184": "Ga48 1.74", "F177": "Ga15 1.74", "Ga44": "F173 1.83, F96 1.84, F172 1.84, F171 1.85, F175 1.85", "Ga29": "F78 1.83, F135 1.84, F116 1.84, F77 1.85, F97 1.85"}, "gap_eV": {"r²SCAN+rVV10": 4.49, "HSE06-D3(BJ)": 6.03}, "dipole_e_Å": 0.01, "positions_Å": "Ga29 -2.14 11.32 14.68; Ga44 1.17 7.77 14.68; F172 1.01 9.45 15.44; F177 -2.69 8.33 16.70; F184 1.10 11.87 16.70"}, {"state": "GaF₂(acac)", "formula": "GaC₅H₇O₂F₂", "bonded_neighbours_Å": {"Ga1": "F3 1.74, F2 1.74, O10 1.88, O4 1.88"}, "bader_charges_e": {"Ga1": 2.07, "F2": -0.73, "F3": -0.73, "O4": -1.23, "O10": -1.23}, "homo_lumo_gap_eV": {"r²SCAN+rVV10": 3.88, "HSE06-D3(BJ)": 4.72}, "positions_Å": "Ga1 8.33 8.06 7.57; F2 7.03 6.92 7.30; F3 9.21 8.60 6.17; O4 9.52 7.37 8.85; C5 9.68 7.90 10.01; C6 10.66 7.19 10.88; C7 9.02 9.04 10.47; C8 8.08 9.79 9.74; C9 7.45 10.99 10.35; O10 7.70 9.53 8.55; H11 10.36 6.15 10.98; H12 10.75 7.65 11.86; H13 11.63 7.19 10.38; H14 9.25 9.38 11.47; H15 7.62 11.85 9.70; H16 7.82 11.20 11.35; H17 6.37 10.84 10.39"}, {"state": "GaF₃", "formula": "GaF₃", "bonded_neighbours_Å": {"Ga1": "F4 1.72, F2 1.72, F3 1.72"}, "bader_charges_e": {"Ga1": 2.07, "F4": -0.69}}, {"state": "Sn(acac)₂", "formula": "SnC₁₀H₁₄O₄", "bonded_neighbours_Å": {"Sn1": "O8 2.15, O22 2.15, O2 2.26, O16 2.26"}, "bader_charges_e": {"Sn1": 1.45, "O22": -1.25}}, {"state": "SnF(acac)", "formula": "SnC₅H₇O₂F", "bonded_neighbours_Å": {"Sn1": "F2 1.96, O9 2.13, O3 2.13"}, "bader_charges_e": {"Sn1": 1.44, "F2": -0.76, "O9": -1.25}}]}, "run_times": ["r²SCAN+rVV10 relaxation in our DFT code, with the learned potential PET-MAD choosing the steps, 11 runs (192 to 209 atoms): 109 to 635 s each on 16 vCPUs (AMD EPYC, Intel Xeon).", "r²SCAN+rVV10 single point in our DFT code, with a search for lower electronic states, 11 runs (192 to 209 atoms): 132 to 470 s each on 16 vCPUs (AMD EPYC, Intel Xeon).", "search for low forms with the learned potential PET-MAD and D3(BJ), 6 runs (192 to 209 atoms): 2,551 to 5,739 s each on 16 vCPUs (AMD EPYC, Intel Xeon).", "rev-vdW-DF2 single point in our DFT code, with a search for lower electronic states, 4 runs (192 to 209 atoms): 103 to 450 s each on 16 vCPUs (AMD EPYC, Intel Xeon).", "RPBE single point in our DFT code, with a search for lower electronic states, 4 runs (192 to 209 atoms): 83 to 146 s each on 16 vCPUs (AMD EPYC, Intel Xeon).", "HSE06-D3(BJ) single point in our DFT code, with a search for lower electronic states, 3 runs (192 to 196 atoms): 747 to 936 s each on 16 vCPUs (Intel Xeon).", "a run of our DFT code that needed more memory, 3 runs (192 to 196 atoms): 757 to 2,303 s each on 16 vCPUs (AMD EPYC, Intel Xeon).", "ωB97M-V single point in our DFT code, with a search for lower electronic states, 4 runs (192 to 209 atoms): 1,040 to 5,273 s each on 32 vCPUs (AMD EPYC, Intel Xeon).", "HSE06-D3(BJ) single point in our DFT code, with a search for lower electronic states (209 atoms): 789 s on 32 vCPUs (Intel Xeon).", "search for a molecule's low forms with the learned potential OrbMol-v2, 6 runs (2 to 29 atoms): 16 to 932 s each on 8 vCPUs (AMD EPYC).", "r²SCAN+rVV10 relaxation of a molecule in our DFT code, with the learned potential OrbMol-v2 choosing the steps, 6 runs (2 to 29 atoms): 12 to 823 s each on 16 vCPUs (AMD EPYC).", "r²SCAN+rVV10 single point of a molecule in our DFT code, with a search for lower electronic states, 4 runs (2 to 16 atoms): 29 to 53 s each on 8 vCPUs (AMD EPYC).", "rev-vdW-DF2 single point of a molecule in our DFT code, with a search for lower electronic states, 4 runs (2 to 16 atoms): 18 to 34 s each on 8 vCPUs (AMD EPYC).", "RPBE single point of a molecule in our DFT code, with a search for lower electronic states, 4 runs (2 to 16 atoms): 9 to 20 s each on 8 vCPUs (AMD EPYC).", "HSE06-D3(BJ) single point of a molecule in our DFT code, with a search for lower electronic states, 4 runs (15 to 29 atoms): 11 to 19 s each on one H200.", "ωB97M-V single point of a molecule in our DFT code, with a search for lower electronic states, 4 runs (15 to 29 atoms): 21 to 29 s each on one H200.", "HSE06-D3(BJ) single point of a molecule in our DFT code, with a search for lower electronic states, 2 runs (2 to 4 atoms): 19 to 23 s each on 8 vCPUs (AMD EPYC).", "ωB97M-V single point of a molecule in our DFT code, with a search for lower electronic states, 2 runs (2 to 4 atoms): 61 to 66 s each on 8 vCPUs (AMD EPYC).", "r²SCAN+rVV10 single point of a molecule in our DFT code, with a search for lower electronic states, 2 runs (17 to 29 atoms): 33 to 47 s each on 16 vCPUs (AMD EPYC).", "rev-vdW-DF2 single point of a molecule in our DFT code, with a search for lower electronic states, 2 runs (17 to 29 atoms): 31 to 32 s each on 16 vCPUs (AMD EPYC).", "RPBE single point of a molecule in our DFT code, with a search for lower electronic states, 2 runs (17 to 29 atoms): 17 s each on 16 vCPUs (AMD EPYC).", "r²SCAN+rVV10 single point of the bulk crystal in our DFT code, with a search for lower electronic states (8 atoms): 5 s on 16 vCPUs (AMD EPYC).", "rev-vdW-DF2 single point of the bulk crystal in our DFT code, with a search for lower electronic states (8 atoms): 5 s on 16 vCPUs (AMD EPYC).", "RPBE single point of the bulk crystal in our DFT code, with a search for lower electronic states (8 atoms): 4 s on 16 vCPUs (AMD EPYC).", "HSE06-D3(BJ) single point of the bulk crystal in our DFT code, with a search for lower electronic states (8 atoms): 56 s on 16 vCPUs (AMD EPYC).", "ωB97M-V single point of the bulk crystal in our DFT code, with a search for lower electronic states (8 atoms): 18 s on one H200."]}